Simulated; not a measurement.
{"formula": "Zn3B7O13Cl", "space_group": "R3c", "property": "effective masses", "method": {"name": "r²SCAN without spin–orbit coupling or phonons, as the bare bands' conductivity masses, averaged over each edge's carriers at 300 K", "program": "The DFT code and BoltzTraP2 26.3.1", "known_error": "We have no test on bands as narrow as its holes', whose masses depend strongly on the functional, and whose real carriers often hop as small polarons, while in our tests the electrons' masses of 12 semiconductors were 8% off HSE06's."}, "notes": ["A carrier's mass is the harmonic mean over directions.", "The distance to the next band is the least at one k-point, among the states within 0.1 eV of the edge.", "The remaining notes are on the crystal's structure and ground state.", "The gap in r²SCAN is typically 20 to 30% too narrow, by our tests."], "values": {"electron_mass_mₑ": 0.61, "electron_masses_by_direction_mₑ": {"in the ab plane": 0.58, "along c": 0.65}, "electron_density_of_states_mass_mₑ": 0.59, "effective_density_of_conduction_states_at_300_K_per_cm3": 1.1e+19, "conduction_bottom_at": "Γ", "distance_to_the_next_conduction_band_eV": 0.76, "hole_mass_mₑ": 6.0, "hole_masses_by_direction_mₑ": {"in the ab plane": 9.0, "along c": 3.5}, "hole_density_of_states_mass_mₑ": 8.7, "effective_density_of_valence_states_at_300_K_per_cm3": 6.5e+20, "valence_top_at": "Γ", "distance_to_the_next_valence_band_eV": 0.0}, "structure": {"cell": {"a": 8.532, "c": 20.976}, "sites": [["Zn", "18b", 0.041, 0.5198, 0], ["B", "6a", 0, 0, 0.1094], ["B", "18b", 0.0042, 0.5017, 0.2564], ["B", "18b", 0.102, 0.2043, 0.4781], ["O", "6a", 0, 0, 0.4955], ["O", "18b", -0.0005, 0.16, 0.612], ["O", "18b", 0.023, 0.2213, 0.9187], ["O", "18b", 0.0261, 0.4373, 0.6947], ["O", "18b", 0.0704, 0.3755, 0.1371], ["Cl", "6a", 0, 0, 0.2747]], "relaxed_in": "r²SCAN", "starting_structure": "a calculated one from the Materials Project"}, "ground_state": {"method": "r²SCAN", "program": "dft", "energy_above_hull_meV_per_atom": 0, "magnetic_order": "none"}, "notes_on_the_results": {"notes": ["Two bands meet at the valence top, to within 5 meV."]}, "run_times": {"this_property": ["r²SCAN single point with band energies, 5 runs (48 atoms, 3×3×3 k-mesh): from 19 s (bands at 19 k-points) to 3.8 min (bands at 320 k-points) on 16 vCPUs (AMD EPYC), summing to 7.5 min.", "BoltzTraP2, band interpolation and Boltzmann transport (48 atoms, 12 bands, 184 irreducible k-points): 5 s on 4 vCPUs (AMD EPYC).", "Together these used 2.0 vCPU-hours."]}}